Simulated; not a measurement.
{"formula": "Ta2CuAu", "space_group": "P4mm", "property": "Mössbauer parameters", "of": {"nucleus": "197Au"}, "method": {"name": "r²SCAN", "program": "dft", "known_error": "Those of linear gold(I) were 11 to 38% too small, and those of square-planar gold(III) up to 1.9 mm/s off, most of all where the measured one is near zero."}, "notes": ["Spin–orbit coupling is left out, which can move the gradients at and beside Ta and Au. In our tests it moved some heavy elements' by next to nothing, and Bi's in Bi₂Se₃ by over half.", "The line was fitted to shifts from −1.47 to +2.45 mm/s, so one outside that range may be further off."], "values": {"sites": {"Au": {"isomer_shift_mm_per_s": null, "quadrupole_splitting_mm_per_s": -0.74, "Vzz_1e21_V_per_m2": -6.98, "asymmetry": 0, "Vzz_axis": "along c"}}}, "structure": {"cell": {"a": 2.84, "c": 8.042}, "sites": [["Ta", "1a", 0, 0, 0], ["Ta", "1b", 0.5, 0.5, 0.2797], ["Cu", "1a", 0, 0, 0.5107], ["Au", "1b", 0.5, 0.5, 0.7381]], "relaxed_in": "r²SCAN", "starting_structure": "a calculated one from the Alexandria database"}, "ground_state": {"method": "r²SCAN", "program": "dft", "energy_above_hull_meV_per_atom": 82, "magnetic_order": "none"}, "notes_on_the_results": {"notes": ["The parameters are for atoms at rest. Velocities are for the γ ray of 77.3 keV. The splitting has the sign of eQVzz, for the ground level's tabulated quadrupole moment Q of +547 mb (Stone, IAEA, INDC(NDS)-0833, 2021).", "At Au the isomer shift comes out as +2.93 mm/s.", "By Löwdin's projections in the DFT code, Au's d orbitals hold 9.63 electrons, and dxy + dx²−y² − (dxz + dyz)/2 − dz² is +0.03, with z along the axis of Vzz. These counts move charge from anions to cations, so they compare only between sites with like neighbours, and to about 0.03 electron. A positive imbalance makes Vzz more positive, but uneven p orbitals, which aren't counted, often outweigh it.", "The isomer shift is against a source in Pt, from the density at the nucleus by a straight line that is fitted to the measured shifts of 12 sites. It misses those by nearly a fifth of their range, so the shift isn't given as a value.", "The remaining notes are on the crystal's structure and ground state.", "The crystal's relaxation began in space group Cmm2 with 4 atoms in the primitive cell, and ended within 0.03 Å of the higher symmetry of space group P4mm."]}, "run_times": {"this_property": ["r²SCAN single point with electric field gradients (4 atoms, 15,876 k-points): 90 s on 16 vCPUs (Intel Xeon).", "r²SCAN single point with electric field gradients on a coarser k-mesh as a check (4 atoms, 6,144 k-points): 2.4 min on 4 vCPUs (Intel Xeon).", "r²SCAN single point (4 atoms, 3,240 k-points): 95 s on 4 vCPUs (Intel Xeon).", "Together these used 40 vCPU-minutes."]}}